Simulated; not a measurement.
{"formula": "Cd2OS", "space_group": "I-42d", "property": "quasiparticle band gap", "method": {"name": "G₀W₀ from r²SCAN with the DFT code's correction for the incomplete basis, without phonons or spin–orbit coupling, but for the values that name the coupling", "program": "The DFT code, with the basis correction from", "known_error": "In our tests on 12 compounds of Cd, G₀W₀ from r²SCAN with the basis correction and the self-energy's diagonal alone missed 12 measured band gaps by 0.1 eV on average (by 4% in the median) and by 0.3 at worst, and was too wide in 5 and too narrow in 7. Spin–orbit coupling was included in those tests. No compound in those tests contains O, or has a measured gap over 2.58 eV, so the error may be larger here."}, "notes": ["For the gap with spin–orbit coupling, each band edge is moved as the coupling moves it in r²SCAN."], "values": {"band_gap_eV": 1.48, "gap_type": "direct", "valence_top_at": "Γ", "conduction_bottom_at": "Γ", "least_direct_gap_eV": 1.48, "numerical_error_eV": 0.25, "quasiparticle_weight_at_valence_top": 0.73, "quasiparticle_weight_at_conduction_bottom": 0.79, "gap_between_the_same_states_in_r²SCAN_eV": 0.65, "gap_between_the_same_states_with_bare_exchange_eV": 7.0, "band_gap_with_spin_orbit_eV": 1.48, "least_direct_gap_with_spin_orbit_eV": 1.48}, "structure": {"cell": {"a": 5.477, "c": 10.806}, "sites": [["Cd", "8d", 0.1973, 0.25, 0.125], ["O", "4a", 0, 0, 0], ["S", "4b", 0, 0, 0.5]], "relaxed_in": "r²SCAN", "starting_structure": "a calculated one from the Alexandria database"}, "ground_state": {"method": "r²SCAN", "program": "dft", "energy_above_hull_meV_per_atom": 72, "band_gap_eV": 0.65, "magnetic_order": "none"}, "notes_on_the_results": {"notes": ["On 216 k-points, with the screening and the empty bands cut off at 100 eV, G₀W₀'s gap is an unconverged 1.05 eV between the final edge states. Extrapolating the mesh, from 75 and 216 points, changes that by +0.04 eV. The DFT code's own correction for the incomplete basis, taken from two further runs on that finer mesh, one without it and one with it and with the program's own choice of bands and screening cutoff, changes it by +0.40 eV. The numerical error is about ±0.25 eV, mostly from the basis. The basis's share of that error isn't measured for this crystal, but is taken as 40% of the correction, and at least 0.25 eV.", "The compact d levels of Cd converge very slowly with the basis in GW, so where they form a band edge, the gap rests on the DFT code's correction for that basis, and may be off by a few tenths of an eV. Its accuracy isn't established for Cd, where the error may be larger.", "Spin–orbit coupling changes r²SCAN's gap by under 0.02 eV.", "As is usual, this G₀W₀ takes only the self-energy's diagonal, and linearises the quasiparticle equation. The weights Z are from the runs without the basis correction.", "The DFT code gives the quasiparticle levels and their correction for the basis, and our own scripts extrapolate them in k-points and interpolate them onto a denser mesh of k-points."]}, "run_times": {"this_property": ["G₀W₀@r²SCAN quasiparticle energies with their ground state (8 atoms, 32 k-points, 420 bands, 100 eV screening cutoff): 27 s on 4 vCPUs (AMD EPYC).", "G₀W₀@r²SCAN quasiparticle energies with their ground state (8 atoms, 75 k-points, 420 bands, 100 eV screening cutoff): 19 s on 16 vCPUs (AMD EPYC).", "G₀W₀@r²SCAN quasiparticle energies with their ground state (8 atoms, 6×6×6 k-mesh, 420 bands, 100 eV screening cutoff): 58 s on 60 vCPUs (Intel Xeon).", "r²SCAN single point with band energies, 2 runs (8 atoms, 147 k-points): 10 s (bands at 25 k-points) and 13 s (bands at 11 k-points) on 4 vCPUs (AMD EPYC).", "G₀W₀@r²SCAN quasiparticle energies without the basis correction, with their ground state (8 atoms, 6×6×6 k-mesh, 420 bands, 100 eV screening cutoff): 5.9 min on 4 vCPUs (Intel Xeon).", "G₀W₀@r²SCAN quasiparticle energies with the basis correction, with their ground state (8 atoms, 6×6×6 k-mesh, 272 bands, 100 eV screening cutoff): 6.6 min on 4 vCPUs (Intel Xeon).", "r²SCAN+SOC single point with band energies (8 atoms, 5×5×5 k-mesh, with a search for the band edges over many further k-points): 11 s on 16 vCPUs (AMD EPYC).", "Together these used 2.0 vCPU-hours."]}}